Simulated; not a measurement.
{"what": "The passage of one Zn atom through monolayer 1H-MoSe₂ with one Mo vacancy.", "series": ["Metals through monolayer 1H-MoSe₂ with one Mo vacancy (the metal changes)", "Zn through openings in monolayer 1H-MoSe₂ (the opening changes)", "Zn through sheets with one metal vacancy (the sheet changes)"], "method": "Plane-wave PAW DFT in our DFT code, with a smooth cutoff about 450 eV, Gaussian smearing of 0.01 eV, a dipole correction and a search for lower electronic states at each minimum and top. Structures, and every value that names no other method, are from r²SCAN+rVV10 on Γ alone, at its own lattice constant. The values of HSE06+rVV10, rev-vdW-DF2, RPBE are single points at those structures, and not their own minima or saddles. HSE06's rVV10 has our DFT code's own fitted damping. RPBE has no dispersion. Each value under energies includes the change that r²SCAN+rVV10 gave on a Γ-centred 3×3 k-mesh. The periodic cell is neutral, with one guest, and the sheet free-standing, with no substrate, metal film or field. Energies are static, with no zero-point or thermal terms, and with collinear spin and no spin–orbit coupling.", "search": "The learned potential PET-MAD-S 1.6 proposed the structures: it dropped the atom on up to ten spots of each face (or of one, where they're alike) and put it at 16 random places in the sheet, all within 2.5 Å of the defect's middle. The minima and tops given here were then relaxed in r²SCAN+rVV10, with every atom free and the cell fixed, the tops by a climbing elastic band. The atom was also dropped into the widest channel in r²SCAN+rVV10 itself. The path is the lowest over all those hops, which may be joined through copies by symmetry. Hops that looked far lower than the highest weren't climbed. No path was tried on which the atom stays behind in place of one of the sheet's, so a lower route may exist. The landings and the path were chosen on the coarser k-mesh. In choosing the deepest minimum, one more within 0.15 eV of the lowest was also compared on the finer one.", "lab_check": "The barriers are unchecked, as we found no measured one for a metal's passage through a known opening. Against related measurements, mostly on supported sheets or bulk crystals, r²SCAN+rVV10 missed two of our marks. Taking a top under the free atom's energy plus 0.3 eV as passable, it gave 4 of 5 reported outcomes (3 of them inferred with DFT's help), but not the only one that was blocked, Au at bilayer silica. For K on graphene it gave a binding 46% (0.46 eV) stronger, and a height just over 7% lower, than those on graphite, against marks of 25% and 7%. It met our marks on 6 bond lengths in graphene's holes (1.2% off on average; 4 are EXAFS fits of N-doped carbon powders) and on adatoms' sites and magnetism (5 of 6 right, but not Co's site).", "known_errors": "The search can miss a lower path or minimum. A second one, with other random starts and twice the effort, moved 5 of 58 random cases' barriers by over 0.1 eV: one down by 0.4 eV (53%), and four up by 8 to 14%. Another learned potential led DFT to a barrier over 0.1 eV lower in 2 of 27 (by 4 to 5%), and to such a deeper minimum in 1 of 28 (by 7% of its binding). Cells about twice as large moved 10 barriers by 0.05 eV on average (1.5% of their mean, but 45% of the smallest), and their binding energies by up to 7%, though the cases that depend most on the k-mesh weren't among them. In 4 cases VASP, on the same structures, differed by up to 0.02 eV in the barrier (at most 8%) and up to 0.13 eV in the binding energy (29% of that one).", "definitions": "A minimum counts if the guest has pulled none of the sheet's atoms from its place and lies within 3.3 Å of the defect's axis, or else only where no other was found. A landing is the lowest such one that an atom dropped from that side relaxed into, which can lie within the sheet, or at which the proposed paths stopped at over 2.2 Å from the middle on that side, if the way from there has the same top. A barrier is the path's top over that landing, so it leaves out the energy to get away again afterwards. The binding energy is the free atom's and the empty sheet's, less that of the deepest minimum that counts, which needn't lie on the path. A height is over the sheet's middle plane, as that lies about the atom. The solid metal is hcp Zn.", "empty_sheet": {"cell": "Mo26Se54", "unstrained_lattice_constant_A": 3.304, "faces_are_alike": true, "widest_straight_channel_radius_to_the_nuclei_A": 1.9, "cell_moment_muB": {"r²SCAN+rVV10": 4.0, "HSE06+rVV10": 4.0, "rev-vdW-DF2": 4.0, "RPBE": 4.0}, "highest_filled_and_lowest_empty_level_from_the_upper_vacuum_eV": {"r²SCAN+rVV10": [-5.33, -4.96], "HSE06+rVV10": [-5.62, -4.79]}, "about": "This is the lowest form that was found from starts near the plain cut. One whose atoms have hopped to other sites could be lower.", "largest_move_as_the_opening_relaxed_A": 0.11}, "free_atom_moment_muB": {"r²SCAN+rVV10": 0.0, "HSE06+rVV10": 0.0, "rev-vdW-DF2": 0.0, "RPBE": 0.0}, "outcome": "In r²SCAN+rVV10 the opening holds the atom 3.1 eV more tightly than the perfect sheet does, so getting away costs more than passing.", "energies": {"barrier_from_above_eV": {"r²SCAN+rVV10": 0.0, "HSE06+rVV10": 0.0, "rev-vdW-DF2": 0.0, "RPBE": 0.0}, "binding_energy_eV": {"r²SCAN+rVV10": 3.3, "HSE06+rVV10": 3.5, "rev-vdW-DF2": 2.43, "RPBE": 1.93}, "top_over_the_free_atom_eV": {"r²SCAN+rVV10": -3.3, "HSE06+rVV10": -3.5, "rev-vdW-DF2": -2.43, "RPBE": -1.93}, "deepest_minimum_over_the_solid_metal_eV": {"r²SCAN+rVV10": -1.61}, "top_over_the_solid_metal_eV": {"r²SCAN+rVV10": -1.61}, "deepest_minimum_over_an_adatom_on_the_perfect_sheet_eV": {"r²SCAN+rVV10": -3.1, "HSE06+rVV10": -3.27, "rev-vdW-DF2": -2.29, "RPBE": -2.07}, "top_over_an_adatom_on_the_perfect_sheet_eV": {"r²SCAN+rVV10": -3.09, "HSE06+rVV10": -3.27, "rev-vdW-DF2": -2.28, "RPBE": -2.07}}, "agreement": {"barrier_from_above": "The 4 functionals span 0.00 eV, and agree on the sign.", "binding_energy": "The 4 functionals span 1.57 eV (48% of r²SCAN+rVV10's value), and agree on the sign.", "top_over_the_free_atom": "The 4 functionals span 1.57 eV (48% of r²SCAN+rVV10's value), and agree on the sign."}, "landing_from_above": {"height_A": 0.37, "nearest_neighbours_A": {"Se": [2.47, 2.47, 2.49, 2.56]}, "guest_hirshfeld_moment_muB": 0.05, "guest_bader_charge_e": 0.82, "largest_move_of_a_sheet_atom_A": 0.41, "cell_moment_muB": {"r²SCAN+rVV10": 2.0, "HSE06+rVV10": 2.0, "rev-vdW-DF2": 2.0, "RPBE": 2.0}, "highest_filled_and_lowest_empty_level_from_the_upper_vacuum_eV": {"r²SCAN+rVV10": [-5.4, -5.06], "HSE06+rVV10": [-5.68, -4.94]}}, "top_of_the_path": {"height_A": 0.28, "nearest_neighbours_A": {"Se": [2.49, 2.49, 2.53, 2.57]}, "guest_hirshfeld_moment_muB": 0.05, "guest_bader_charge_e": 0.83, "largest_move_of_a_sheet_atom_A": 0.35, "cell_moment_muB": {"r²SCAN+rVV10": 2.0, "HSE06+rVV10": 2.0, "rev-vdW-DF2": 2.0, "RPBE": 2.0}, "highest_filled_and_lowest_empty_level_from_the_upper_vacuum_eV": {"r²SCAN+rVV10": [-5.4, -5.08], "HSE06+rVV10": [-5.68, -4.96]}, "energy_of_bending_the_sheet_alone_eV": 0.37}, "path": {"about": "From above to below, in r²SCAN+rVV10, without the finer mesh. Energies count from the landing from above, and the images' include the smearing's entropy.", "steps": [{"minimum_eV": 0.0, "height_A": 0.37, "nearest_neighbours_A": {"Se": [2.47, 2.47, 2.49, 2.56]}}, {"hop": "climbed", "top_eV": 0.0, "images_height_A": [0.37, 0.28, 0.01, -0.2, -0.37], "images_eV": [0.0, 0.0, -0.01, 0.0, 0.0], "images_cell_moment_muB": [2.0, 2.0, 2.0, 2.0, 2.0]}, {"minimum_eV": 0.0, "height_A": -0.37, "nearest_neighbours_A": {"Se": [2.47, 2.47, 2.49, 2.56]}}], "crosses_this_far_from_the_axis_A": 0.1}, "structures": {"about": "Cartesian positions in Å, from r²SCAN+rVV10, of the guest and of 24 of the sheet's atoms about its way.", "cell": [[14.866, 8.583, 0.0], [-14.866, 8.583, 0.0], [0.0, 0.0, 17.0]], "empty": ["Mo 3.31 0.01 0.00", "Se 4.94 -0.96 1.66", "Se 4.94 -0.96 -1.66", "Se -3.25 1.88 1.64", "Se -3.25 1.88 -1.64", "Se 1.57 -0.91 1.59", "Se 1.57 -0.91 -1.59", "Mo -1.61 2.92 0.00", "Se 0.03 1.91 1.59", "Se 0.03 1.91 -1.59", "Mo 1.69 2.92 0.00", "Se 3.31 1.91 1.66", "Se 3.31 1.91 -1.66", "Se 1.66 4.81 1.67", "Se 1.66 4.81 -1.67", "Mo -1.68 -2.93 0.00", "Se 0.00 -3.82 1.66", "Se 0.00 -3.82 -1.66", "Mo 1.65 -2.88 0.00", "Se 3.30 -3.80 1.66", "Se 3.30 -3.80 -1.66", "Mo -3.33 -0.07 0.00", "Se -1.64 -0.98 1.59", "Se -1.64 -0.98 -1.59"], "landing_from_above": ["Zn 0.12 0.04 0.43", "Mo 3.37 -0.02 0.10", "Se 5.03 -0.98 1.71", "Se 4.94 -0.95 -1.63", "Se -3.25 1.86 1.57", "Se -3.25 1.89 -1.69", "Se 1.83 -1.07 1.86", "Se 1.56 -0.91 -1.47", "Mo -1.62 2.97 -0.03", "Se 0.01 2.12 1.76", "Se 0.02 1.99 -1.58", "Mo 1.69 2.97 0.05", "Se 3.31 1.93 1.71", "Se 3.28 1.89 -1.59", "Se 1.67 4.87 1.69", "Se 1.67 4.81 -1.66", "Mo -1.72 -2.95 -0.02", "Se -0.03 -3.83 1.67", "Se 0.02 -3.80 -1.63", "Mo 1.70 -2.91 0.08", "Se 3.35 -3.87 1.70", "Se 3.31 -3.80 -1.64", "Mo -3.37 -0.09 -0.09", "Se -1.75 -1.03 1.63", "Se -1.77 -1.05 -1.70"], "top_of_the_path": ["Zn 0.05 0.02 0.32", "Mo 3.37 -0.02 0.07", "Se 5.02 -0.97 1.70", "Se 4.95 -0.96 -1.64", "Se -3.25 1.87 1.58", "Se -3.25 1.88 -1.68", "Se 1.80 -1.04 1.82", "Se 1.59 -0.92 -1.51", "Mo -1.62 2.97 -0.04", "Se 0.01 2.09 1.72", "Se 0.02 2.01 -1.62", "Mo 1.69 2.97 0.03", "Se 3.31 1.93 1.69", "Se 3.29 1.89 -1.61", "Se 1.67 4.86 1.68", "Se 1.67 4.82 -1.67", "Mo -1.72 -2.95 0.00", "Se -0.02 -3.83 1.67", "Se 0.01 -3.80 -1.63", "Mo 1.69 -2.91 0.07", "Se 3.35 -3.86 1.69", "Se 3.31 -3.81 -1.64", "Mo -3.37 -0.09 -0.06", "Se -1.76 -1.04 1.66", "Se -1.76 -1.04 -1.67"]}, "run_times": ["relaxation with r²SCAN+rVV10 in our DFT code (3 atoms): 7 s on 8 vCPUs (AMD EPYC).", "starting structures, relaxed by the learned potential PET-MAD-S 1.6 (80 atoms): 45 s on 4 vCPUs (AMD EPYC).", "r²SCAN+rVV10 relaxations in our DFT code, with searches for lower electronic states, 24 runs (80 to 81 atoms): 198 to 2,491 s each on 16 vCPUs (AMD EPYC, Intel Xeon).", "a search for resting places and paths, by the learned potential PET-MAD-S 1.6 (81 atoms): 180 s on 8 vCPUs (AMD EPYC).", "r²SCAN+rVV10 climbing elastic band in our DFT code, with a search for lower electronic states at its top (81 atoms): 1,030 s on 16 vCPUs (AMD EPYC).", "single points in our DFT code, with searches for lower electronic states, by r²SCAN+rVV10, rev-vdW-DF2, RPBE, 5 runs (1 to 81 atoms): 27 to 3,486 s each on 16 vCPUs (AMD EPYC, AMD EPYC 9755, Intel Xeon).", "HSE06+rVV10 single point in our DFT code, started from r²SCAN+rVV10's, with searches for lower electronic states, 2 runs (81 atoms): 75 to 100 s each on one H100.", "single points in our DFT code, with searches for lower electronic states, by r²SCAN+rVV10 (80 atoms): 1,233 s on 16 vCPUs (Intel Xeon).", "HSE06+rVV10 single point in our DFT code, started from r²SCAN+rVV10's, with searches for lower electronic states, 2 runs (1 to 80 atoms): 12 to 81 s each on one H200.", "r²SCAN+rVV10 relaxation of the solid metal in our DFT code (2 atoms): 20 s on 8 vCPUs (AMD EPYC)."]}